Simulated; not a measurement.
{"material": "amorphous SiO₂/largely crystalline HfO₂ with an oxide layer of 50% Li and 50% Lu", "family": "dipole layers between amorphous silica and largely crystalline hafnia", "design": {"dopant": "Li", "codopant": "Lu", "share": 50}, "added_cations_1e14_per_cm2": {"Li": 3.63, "Lu": 3.63}, "method": "Learned potentials made this structure. NEP89 quenched the two films, and PET-MAD relaxed them, and then, with every mass set to 25 u, melted the middle of the stack at 5000 K, held it at 3200 K for 4.5 ps, cooled it to 1400 K in 9 ps and then to 100 K, and relaxed it. r²SCAN at 500 eV (PAW, Γ point, dipole correction) then relaxed it for up to 12 steps, towards 0.12 eV/Å. Atoms tagged 0 stayed where the potentials put them, and those tagged 2 moved as one body. The undoped stacks' and crystalline oxides' values were calculated beforehand in the DFT code, with the same PAW files. A threshold shift is the vacuum step of a blank, which is the same stack with a layer of HfO₂, less this stack's.", "check_against_measurements": "This method missed its check: for six elements, differences between mean shifts were 0.32 V off, where 0.25 was allowed and predicting no change gives 0.44. That supports a large change's direction, and not its size. The other quantities are unchecked. No measured shift was compared for Li. No measured shift was compared for Lu.", "limits": "There is no silicon channel, gate metal or fixed charge, and the layer was put at the interface by hand. The potentials have no explicit long-range electrostatics. PET-MAD's energies favour large dipoles more than r²SCAN's do, so it probably exaggerates differences between layers. The slab's free faces can set its gap. The melt's height is fixed by an assumed volume for each oxide, which the added thickness mostly repeats.", "note": "This is one small glass. Its step scatters from glass to glass by 0.6 to 1.2 V, depending on the layer, so only the mean of many is a prediction. A state's shares are as the DFT code divides it among the atoms, and another division would give other shares.", "zero_of_the_shifts": "The blank only adds HfO₂ to HfO₂, which should shift nothing, yet its vacuum step lies 0.26 ± 0.05 V from that of the stack with no layer, for an unknown cause. So the zero of these shifts is unsure by about that much, and those from the blank were mostly more negative than the measured ones.", "threshold_shift_of_all_cells_V": {"mean": -0.632, "standard_error": 0.084, "cells": 128, "mean_from_the_stack_with_no_layer": -0.367}, "r2SCAN": {"vacuum_step_hafnia_less_silica_eV": -2.57, "slab_gap_eV": 2.428, "highest_filled_state_shares": {"O": 0.94, "Si": 0.04, "Hf": 0.0, "Li": 0.02, "Lu": 0.0}, "lowest_empty_state_shares": {"O": 0.39, "Si": 0.0, "Hf": 0.61, "Li": 0.0, "Lu": 0.0}, "threshold_shift_V": 0.89, "largest_force_left_eV_per_angstrom": 0.072, "dopants": {"Li": {"effective_coordination_number": 2.88, "oxygen_bond_angstrom": 1.928, "share_of_its_oxygens_on_Si": 1.0, "share_of_its_oxygens_on_Hf": 0.2}, "Lu": {"effective_coordination_number": 5.08, "oxygen_bond_angstrom": 2.214, "share_of_its_oxygens_on_Si": 0.67, "share_of_its_oxygens_on_Hf": 0.57}}, "Si_O_Si_bridges": 38, "oxygens_on_one_Si": 20, "O_O_bonds": 0}, "structure_from_the_learned_potentials": {"cell_angstrom": [10.5, 10.5, 28.0], "elements": "O O Si O O Si O Si Si O O O Si O O O O O O O O O O Si O O O O O Si Si O Si Si O O O O Si O O O O Si Si O Si Si Si O O Si Si O Si O O O Si O O O Si O Si O O Si O O O Si O O Hf O O O Hf O Hf O O O O O O Hf O O Hf O O O O O Hf O Hf O Hf O Hf O Hf Hf O Hf Hf Hf O Hf O O Hf O O Hf O Hf O Hf O O O O O O O O Hf Hf O Hf O O O O Hf O Hf O O O Li O Lu O Li Li O O O Lu Lu O O O Lu Li", "tags": "1011100100000111101111000110011001011110001000101000001011010010000110101212212112111221121111211222112222122221212121221122122111121112222112121111111111111111", "positions_angstrom": [[6.358, 7.095, 10.743], [4.267, 9.809, 8.636], [2.332, 0.917, 11.955], [1.227, 0.082, 12.819], [4.278, 1.813, 9.813], [1.011, 0.326, 6.589], [6.202, 9.382, 6.716], [6.939, 0.064, 11.722], [4.406, 6.244, 7.057], [1.91, 1.123, 5.487], [3.037, 5.492, 7.448], [6.726, 3.792, 5.028], [10.164, 8.204, 6.476], [1.173, 6.931, 9.987], [5.158, 3.089, 14.414], [10.396, 8.864, 14.516], [9.038, 3.706, 11.036], [7.624, 4.59, 7.446], [2.94, 10.344, 10.837], [6.861, 0.176, 13.322], [1.551, 2.087, 11.214], [5.553, 10.21, 10.946], [8.337, 10.475, 7.706], [10.288, 6.881, 9.017], [7.386, 8.302, 8.755], [1.753, 3.901, 9.137], [7.896, 9.296, 11.203], [5.408, 3.419, 7.31], [9.9, 5.67, 8.011], [1.239, 9.243, 13.687], [8.927, 3.873, 15.689], [10.489, 1.35, 7.294], [3.357, 1.663, 6.014], [1.904, 6.83, 11.51], [8.288, 2.269, 6.374], [1.238, 5.505, 12.181], [3.521, 7.019, 11.333], [6.561, 8.078, 15.51], [7.668, 7.946, 10.291], [9.252, 4.658, 5.524], [2.946, 2.609, 7.295], [0.332, 9.541, 5.863], [5.561, 7.418, 13.082], [2.288, 4.052, 7.623], [7.985, 3.82, 6.056], [8.599, 2.178, 9.01], [7.93, 2.821, 10.314], [4.647, 9.438, 7.095], [4.354, 0.251, 10.008], [0.233, 6.815, 5.841], [1.908, 10.267, 7.813], [6.268, 4.406, 8.299], [8.918, 1.454, 7.612], [4.84, 5.424, 5.692], [6.708, 7.098, 14.19], [10.433, 8.205, 8.09], [1.357, 7.936, 12.654], [6.618, 3.735, 9.741], [7.622, 9.087, 7.369], [9.085, 7.07, 10.155], [4.16, 0.255, 6.242], [5.475, 5.844, 8.266], [3.749, 2.221, 14.385], [4.175, 7.852, 6.848], [10.364, 5.351, 6.479], [8.543, 8.26, 6.316], [1.026, 4.237, 6.622], [5.123, 6.573, 11.72], [5.129, 4.99, 11.82], [4.233, 2.712, 5.098], [7.358, 1.588, 11.206], [5.255, 3.833, 5.713], [9.406, 7.197, 16.543], [6.692, 0.617, 22.912], [7.161, 2.764, 18.9], [6.696, 4.116, 22.922], [1.441, 0.614, 22.912], [5.382, 3.975, 19.338], [2.737, 9.357, 22.543], [6.371, 2.623, 17.068], [8.903, 5.811, 18.33], [9.462, 2.364, 21.153], [8.646, 0.475, 15.743], [3.556, 0.443, 19.106], [3.529, 1.487, 12.924], [9.134, 7.616, 22.964], [6.74, 5.863, 20.96], [5.877, 4.349, 16.043], [8.305, 7.393, 13.941], [6.737, 9.366, 20.955], [3.926, 5.176, 18.445], [0.338, 0.874, 19.303], [1.875, 9.126, 17.696], [5.001, 7.768, 19.373], [6.742, 2.373, 20.958], [2.466, 3.709, 18.531], [9.876, 1.032, 17.367], [1.489, 5.86, 20.96], [2.739, 2.36, 22.546], [6.693, 7.618, 22.913], [8.652, 9.122, 18.989], [10.154, 7.67, 19.268], [7.989, 9.363, 22.538], [4.209, 9.359, 21.153], [0.075, 0.614, 21.439], [7.99, 2.362, 22.542], [7.352, 9.384, 17.434], [7.99, 5.863, 22.545], [2.738, 5.858, 22.548], [0.074, 7.613, 21.439], [3.882, 7.61, 22.97], [2.964, 10.313, 16.377], [3.887, 4.109, 22.972], [8.296, 1.033, 18.704], [5.323, 7.611, 21.442], [7.647, 7.382, 18.826], [4.212, 5.861, 21.159], [0.871, 7.334, 17.409], [1.441, 7.61, 22.915], [0.078, 4.114, 21.443], [5.646, 5.946, 17.379], [3.296, 8.847, 19.088], [9.134, 0.611, 22.964], [9.461, 9.364, 21.147], [6.418, 5.552, 14.547], [3.882, 0.605, 22.966], [1.492, 2.37, 20.959], [8.5, 4.096, 19.255], [4.374, 9.146, 17.305], [2.699, 6.852, 18.5], [6.0, 7.91, 17.569], [5.328, 4.113, 21.446], [9.872, 9.487, 17.411], [2.138, 1.802, 18.997], [1.595, 1.265, 17.07], [4.214, 2.363, 21.159], [1.488, 9.361, 20.956], [9.137, 4.112, 22.966], [5.323, 0.611, 21.44], [0.294, 5.415, 17.949], [8.615, 8.898, 15.692], [1.445, 4.113, 22.921], [9.873, 2.929, 16.658], [9.462, 5.863, 21.156], [2.42, 1.923, 9.191], [2.41, 2.956, 14.817], [0.621, 3.868, 10.905], [1.44, 6.421, 15.706], [4.868, 3.368, 10.735], [2.231, 9.197, 9.128], [10.069, 4.629, 14.841], [7.764, 3.163, 14.83], [3.863, 4.511, 16.569], [10.433, 6.567, 14.14], [6.714, 1.335, 15.078], [2.421, 9.365, 14.777], [4.282, 1.029, 15.443], [8.034, 4.84, 16.705], [1.544, 4.218, 16.265], [6.099, 4.247, 13.182]]}, "structure_after_r2SCAN": {"cell_angstrom": [10.5, 10.5, 28.0], "elements": "O O Si O O Si O Si Si O O O Si O O O O O O O O O O Si O O O O O Si Si O Si Si O O O O Si O O O O Si Si O Si Si Si O O Si Si O Si O O O Si O O O Si O Si O O Si O O O Si O O Hf O O O Hf O Hf O O O O O O Hf O O Hf O O O O O Hf O Hf O Hf O Hf O Hf Hf O Hf Hf Hf O Hf O O Hf O O Hf O Hf O Hf O O O O O O O O Hf Hf O Hf O O O O Hf O Hf O O O Li O Lu O Li Li O O O Lu Lu O O O Lu Li", "tags": "1011100100000111101111000110011001011110001000101000001011010010000110101212212112111221121111211222112222122221212121221122122111121112222112121111111111111111", "positions_angstrom": [[6.382, 6.907, 10.659], [4.267, 9.809, 8.636], [2.165, 0.632, 11.838], [1.067, -0.217, 12.707], [4.119, 1.691, 9.864], [1.011, 0.326, 6.589], [6.202, 9.382, 6.716], [6.869, -0.099, 11.627], [4.406, 6.244, 7.057], [1.91, 1.123, 5.487], [3.037, 5.492, 7.448], [6.726, 3.792, 5.028], [10.164, 8.204, 6.476], [1.201, 6.857, 9.88], [5.097, 2.69, 14.184], [10.374, 8.432, 14.345], [8.89, 3.596, 11.124], [7.624, 4.59, 7.446], [2.817, 10.096, 10.729], [6.786, -0.134, 13.215], [1.379, 1.813, 11.118], [5.459, 10.054, 10.924], [8.337, 10.475, 7.706], [10.288, 6.881, 9.017], [7.386, 8.302, 8.755], [1.759, 3.853, 9.134], [7.868, 9.182, 11.146], [5.408, 3.419, 7.31], [9.9, 5.67, 8.011], [1.182, 8.91, 13.519], [8.922, 3.396, 15.385], [10.489, 1.35, 7.294], [3.357, 1.663, 6.014], [1.929, 6.594, 11.346], [8.288, 2.269, 6.374], [1.211, 5.266, 11.989], [3.53, 6.776, 11.162], [6.568, 7.576, 15.32], [7.654, 7.833, 10.254], [9.252, 4.658, 5.524], [2.946, 2.609, 7.295], [0.332, 9.541, 5.863], [5.5, 7.11, 12.964], [2.288, 4.052, 7.623], [7.985, 3.82, 6.056], [8.599, 2.178, 9.01], [7.834, 2.721, 10.312], [4.647, 9.438, 7.095], [4.256, 0.134, 10.029], [0.233, 6.815, 5.841], [1.908, 10.267, 7.813], [6.268, 4.406, 8.299], [8.918, 1.454, 7.612], [4.84, 5.424, 5.692], [6.696, 6.668, 13.958], [10.433, 8.205, 8.09], [1.366, 7.654, 12.481], [6.563, 3.64, 9.702], [7.622, 9.087, 7.369], [9.098, 7.014, 10.15], [4.16, 0.255, 6.242], [5.475, 5.844, 8.266], [3.707, 1.811, 14.201], [4.175, 7.852, 6.848], [10.364, 5.351, 6.479], [8.543, 8.26, 6.316], [1.026, 4.237, 6.622], [5.11, 6.333, 11.563], [5.087, 4.755, 11.653], [4.233, 2.712, 5.098], [7.255, 1.439, 11.133], [5.255, 3.833, 5.713], [9.343, 6.711, 16.282], [6.649, 0.016, 22.611], [7.15, 2.237, 18.626], [6.652, 3.516, 22.621], [1.397, 0.014, 22.612], [5.339, 3.416, 19.068], [2.693, 8.757, 22.243], [6.341, 2.195, 16.819], [8.882, 5.299, 18.042], [9.419, 1.764, 20.852], [8.603, -0.01, 15.528], [3.504, -0.098, 18.813], [3.43, 1.096, 12.761], [9.09, 7.016, 22.664], [6.697, 5.263, 20.66], [5.862, 3.919, 15.761], [8.274, 6.999, 13.665], [6.694, 8.766, 20.654], [3.915, 4.683, 18.198], [0.309, 0.31, 19.021], [1.854, 8.626, 17.409], [4.93, 7.134, 19.091], [6.698, 1.773, 20.658], [2.452, 3.196, 18.285], [9.871, 0.539, 17.082], [1.445, 5.26, 20.66], [2.696, 1.76, 22.245], [6.649, 7.017, 22.613], [8.643, 8.61, 18.715], [10.128, 7.116, 18.982], [7.945, 8.763, 22.238], [4.165, 8.759, 20.852], [0.031, 0.014, 21.138], [7.946, 1.762, 22.242], [7.306, 8.911, 17.23], [7.946, 5.263, 22.245], [2.694, 5.258, 22.247], [0.031, 7.013, 21.139], [3.839, 7.01, 22.67], [2.99, 9.855, 16.171], [3.844, 3.508, 22.672], [8.284, 0.532, 18.422], [5.28, 7.01, 21.142], [7.63, 6.869, 18.575], [4.168, 5.261, 20.859], [0.802, 6.886, 17.109], [1.397, 7.01, 22.615], [0.034, 3.514, 21.142], [5.659, 5.426, 17.152], [3.249, 8.267, 18.791], [9.09, 0.011, 22.663], [9.417, 8.764, 20.846], [6.43, 5.114, 14.268], [3.838, 0.005, 22.665], [1.448, 1.77, 20.658], [8.504, 3.55, 18.952], [4.37, 8.619, 17.066], [2.62, 6.336, 18.212], [5.997, 7.394, 17.333], [5.285, 3.513, 21.146], [9.856, 8.973, 17.142], [2.112, 1.281, 18.708], [1.567, 0.747, 16.806], [4.17, 1.763, 20.858], [1.444, 8.761, 20.656], [9.093, 3.511, 22.665], [5.279, 0.011, 21.14], [0.26, 4.927, 17.625], [8.574, 8.428, 15.444], [1.401, 3.513, 22.62], [9.857, 2.429, 16.347], [9.418, 5.263, 20.856], [2.341, 1.714, 9.025], [2.353, 2.518, 14.62], [0.492, 3.617, 10.789], [1.403, 5.992, 15.413], [4.689, 3.269, 10.57], [2.122, 9.095, 9.079], [10.053, 4.184, 14.547], [7.734, 2.696, 14.556], [3.823, 4.095, 16.316], [10.412, 6.141, 13.843], [6.676, 0.907, 14.969], [2.412, 9.005, 14.552], [4.256, 0.632, 15.266], [8.032, 4.352, 16.415], [1.511, 3.82, 16.014], [6.054, 3.829, 12.912]]}, "run_times": ["melt and quench of 2 cells with the learned potential PET-MAD, 64 runs (160 atoms): 1,886 to 5,383 s each on 4 vCPUs (AMD EPYC, Intel Xeon).", "r²SCAN relaxation, 128 runs (160 atoms): 102 to 1,441 s each on 16 vCPUs (AMD EPYC, Intel Xeon).", "HSE06 single point, 4 runs (160 atoms): 375 to 519 s each on 16 vCPUs (AMD EPYC)."]}